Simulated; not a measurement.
{"formula": "Li2BaSi", "space_group": "Pmmn", "property": "Seebeck coefficient against doping and temperature", "of": {"carriers": "electrons"}, "method": {"name": "Boltzmann equation at a constant relaxation time, on HSE06's bands with spin–orbit coupling, as our own script fitted them to its levels and r²SCAN's", "program": "The DFT code and BoltzTraP2 26.3.1", "known_error": "In our tests on five undoped semimetals at 300 K, it had the wrong sign in two, and missed the measured coefficients by 8 to 79 μV/K, while it gave another, Fe₂VAl, a false gap of about 1 eV. In later tests with the DFT code on ScAs and WSi₂, whose bands overlap by over 1 eV, it had the right signs, and missed their small coefficients by up to 7 μV/K. Our only test on a doped crystal whose bands overlap by over 0.1 eV in r²SCAN was Cu₃SbSe₄, which is really a semiconductor, and there it missed measured coefficients by up to 370 μV/K."}, "notes": ["BoltzTraP2 interpolated the bands from 304 k-points that symmetry leaves distinct, and misses further points near the edges by about 2 meV.", "Each mass is that of one parabolic band with as many electrons and the same conductivity or Seebeck coefficient. Those are of the electrons alone, and count the undoped crystal's own among them.", "The values without an axis are for grains of all orientations side by side.", "While one sign of carrier conducts, the coefficient depends on how the relaxation time changes with energy, and not on its length. The second set of values has scattering in proportion to the density of states, which in doped crystals missed measurements by more, nearly always falling short, and sometimes had the wrong sign. Among undoped semimetals it had the measured sign in CoSi, NbP, NbAs, TaAs and ScAs, but on r²SCAN's bands not in Fe₂VAl.", "Doping only moves the Fermi level in the static crystal's bands, which is crude at 10²¹ per cm³. Phonon drag and polarons are left out, and whether the crystal can be so doped or so heated isn't calculated."], "caution": "Some of these results are doubtful; see the notes after them.", "structure": {"origin_choice": 2, "cell": {"a": 4.665, "b": 6.731, "c": 6.305}, "sites": [["Li", "4e", 0.25, 0.0501, 0.0887], ["Ba", "2a", 0.25, 0.25, 0.5956], ["Si", "2b", 0.25, 0.75, 0.8085]], "relaxed_in": "r²SCAN", "starting_structure": "a measured one from the Crystallography Open Database"}, "values": {"net_doping_per_cm3": [1e+18, 1e+19, 1e+20, 1e+21], "seebeck_coefficient_microvolt_per_K": {"300 K": [21, 16, -39, -18], "600 K": [20, 15, -33, -38], "900 K": [15, 11, -26, -63]}, "seebeck_coefficient_with_scattering_by_density_of_states_microvolt_per_K": {"300 K": [-16, -22, -53, -5], "600 K": [-10, -14, -43, -5], "900 K": [-6, -8, -29, -7]}, "seebeck_coefficient_by_axis_microvolt_per_K": {"a": {"300 K": [77, 74, 4, -21], "600 K": [90, 86, 35, -45], "900 K": [87, 85, 49, -71]}, "b": {"300 K": [86, 83, 0, -21], "600 K": [85, 82, 24, -43], "900 K": [76, 72, 32, -78]}, "c": {"300 K": [-115, -112, -76, -16], "600 K": [-146, -144, -115, -32], "900 K": [-159, -157, -136, -51]}}, "conductivity_over_relaxation_time_1e18_per_ohm_m_s": {"300 K": [6.6, 6.5, 7.3, 43], "600 K": [9.7, 9.6, 10, 42], "900 K": [13, 13, 13, 40]}, "conductivity_over_relaxation_time_by_axis_1e18_per_ohm_m_s": {"a": {"300 K": [9.9, 9.5, 7.6, 43], "600 K": [15, 14, 12, 42], "900 K": [20, 20, 17, 41]}, "b": {"300 K": [3.9, 3.7, 2.9, 23], "600 K": [5.9, 5.7, 4.9, 22], "900 K": [8.1, 8.0, 7.2, 21]}, "c": {"300 K": [5.9, 6.3, 11, 63], "600 K": [8.5, 8.9, 13, 62], "900 K": [11, 12, 15, 59]}}, "undoped_seebeck_coefficient_microvolt_per_K": {"300 K": 22, "600 K": 20, "900 K": 15}, "undoped_seebeck_coefficient_with_scattering_by_density_of_states_microvolt_per_K": {"300 K": -15, "600 K": -10, "900 K": -5}, "undoped_seebeck_coefficient_by_axis_microvolt_per_K": {"a": {"300 K": 78, "600 K": 90, "900 K": 88}, "b": {"300 K": 87, "600 K": 86, "900 K": 76}, "c": {"300 K": -116, "600 K": -147, "900 K": -159}}, "undoped_conductivity_over_relaxation_time_1e18_per_ohm_m_s": {"300 K": 6.6, "600 K": 9.7, "900 K": 13}, "undoped_conductivity_over_relaxation_time_by_axis_1e18_per_ohm_m_s": {"a": {"300 K": 10, "600 K": 15, "900 K": 20}, "b": {"300 K": 3.9, "600 K": 5.9, "900 K": 8.1}, "c": {"300 K": 5.9, "600 K": 8.4, "900 K": 11}}, "undoped_carriers_of_each_sign_per_cm3": {"300 K": 5.5e+19, "600 K": 8.5e+19, "900 K": 1.2e+20}, "fermi_level_above_the_conduction_band_bottom_eV": {"300 K": [0.05, 0.05, 0.1, 0.49], "600 K": [0.06, 0.06, 0.1, 0.48], "900 K": [0.06, 0.07, 0.11, 0.45]}, "conductivity_mass_in_electron_masses": {"300 K": [0.49, 0.49, 0.5, 0.65], "600 K": [0.51, 0.51, 0.52, 0.67], "900 K": [0.54, 0.54, 0.55, 0.7]}, "seebeck_mass_in_electron_masses": {"300 K": [0.72, 0.71, 0.66, 0.61], "600 K": [0.65, 0.65, 0.64, 0.64], "900 K": [0.64, 0.64, 0.64, 0.72]}, "highest_power_factor_over_relaxation_time_1e10_W_per_m_K2_s": {"300 K": 2.6, "600 K": 7.7, "900 K": 16}, "doping_at_that_power_factor_per_cm3": {"300 K": 2e+20, "600 K": 4e+20, "900 K": 1e+21}, "seebeck_coefficient_at_that_power_factor_microvolt_per_K": {"300 K": -47, "600 K": -59, "900 K": -63}, "overlap_of_these_bands_eV": 0.08}, "ground_state": {"method": "r²SCAN", "program": "dft", "energy_above_hull_meV_per_atom": 0, "magnetic_order": "none"}, "notes_on_the_results": {"notes": ["The bands are r²SCAN's, corrected by a fit to HSE06's own levels at 78 k-points. Near the edges the fit misses a point that is left out of it by about 8 meV, on average.", "The bands have an overlap of 0.08 eV, against an overlap of 0.16 eV in r²SCAN with spin–orbit coupling. A narrow gap or an overlap can change much with the method, and these results with it.", "Within 0.3 eV of their bottom, the conduction bands have minima at a point near k = (0, 0.15, 0) (one valley). Here k is in the reciprocal axes of the conventional cell. Valleys with a barrier of under 15 meV between them count as one.", "If the real crystal has a gap, even HSE06 may leave it too narrow or closed, since the structure was relaxed without one, which can move the bonds that set it.", "The undoped crystal's own electrons and holes change the coefficient by 10 μV/K or more up to 10²⁰ per cm³ at 300 K, up to 10²⁰ at 600 K and up to 10²⁰ at 900 K, and the second set's often at heavier doping and lower temperature too. Those values, of which some even have their sign reversed, hang on the overlap, and on giving electrons and holes the same relaxation time.", "The undoped values hang on the overlap, and the coefficient above all on the assumption that electrons and holes have the same relaxation time. At 300, 600 and 900 K the two sets disagree even in its sign, so the bands alone don't settle it.", "The highest power factor is sought among the dopings of 10¹⁷ to 10²¹ per cm³ that give the coefficient the carriers' own sign, and leave the Fermi level within 0.5 eV of the overlap. At 900 K it is still rising at one of those limits. At 300, 600 and 900 K its coefficient is under 100 μV/K in size, so the carriers' own conduction of heat would leave a poor thermoelectric.", "The remaining notes are on the crystal's structure and ground state.", "The ground state's bands, in r²SCAN, touch or overlap only slightly, and that functional can close a real gap."]}, "run_times": {"this_property": ["r²SCAN+SOC single point with band energies, 5 runs (8 atoms, 280 k-points): from 8 s (bands at 16 k-points) to 40 s (bands at 197 k-points) on 16 vCPUs, summing to 1.8 min.", "Gaussian-process model of a hybrid's correction to the bands, 4 runs: 1 to 2 s each on 4 vCPUs (AMD EPYC), summing to 7 s.", "HSE06+SOC single point with band energies, 3 runs (8 atoms, 54 k-points, light settings): from 84 s to 2.0 min (both of those: bands at 19 k-points) on 16 vCPUs (Intel Xeon), summing to 5.2 min.", "BoltzTraP2, band interpolation and Boltzmann transport (8 atoms, 8 bands, 304 irreducible k-points): 16 s on 4 vCPUs (AMD EPYC).", "BoltzTraP2, band interpolation and search for valleys (8 atoms, 8 bands, 304 irreducible k-points): 10 s on 4 vCPUs (AMD EPYC).", "Together these used 1.9 vCPU-hours."]}}